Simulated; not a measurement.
{"formula": "V2MoMnB4", "space_group": "Pmm2", "property": "orbital make-up of the electronic states", "method": {"name": "r²SCAN, with Löwdin's projections of the states", "program": "our DFT code", "known_error": "In our tests on 61 crystals, our DFT code and VASP agreed within 0.05 eV on a centre and 1 point on a share nine times in ten, but another choice of orbitals often changes a share by 10 to 60% of itself, and typically moves a centre by 0.1 eV, or by 0.3 for an early metal's d and 0.7 for a metal's p."}, "notes": ["Our DFT code projects the states on free atoms' orbitals, made orthogonal by Löwdin's method, and our own script averages over energy, so counts and shares are approximate.", "A shell's centre is the mean energy of the middle 80% of its filled states, over all its element's atoms, and its marks are the means around their 10% and 90% points. Its count includes its share of the bonds, so a formally empty shell has one too.", "Energies are from the Fermi level, and states are counted down to −12 eV, or −17 for V 3d, Mo 4d and B 2p. A shell may have gaps between its marks, so its centre is a mean and needn't be a level. Weight in a distant band can pull a mark far out, and the centre too.", "Densities of states are of both spins, and are converged to about 5%, except beside narrow peaks and in dips. Those at the Fermi level are averaged over about 0.1 eV, so beside a steep edge they take in its tail.", "The rest of the states lies in shells that aren't named, such as most elements' outer s, or in no orbital, as between the atoms. Most metals' empty p shells aren't projected on, so their neighbours' counts and shares take in part of that weight.", "The remaining notes are on the crystal's structure and ground state.", "r²SCAN can give a metal moments that are too large, or that the real one lacks, and can choose the wrong order."], "structure": {"cell": {"a": 2.989, "b": 3.071, "c": 8.058}, "sites": [["V", "1a", 0, 0, 0], ["V", "1b", 0, 0.5, 0.4888], ["Mo", "1c", 0.5, 0, 0.7009], ["Mn", "1d", 0.5, 0.5, 0.2069], ["B", "1a", 0, 0, 0.2817], ["B", "1b", 0, 0.5, 0.7965], ["B", "1c", 0.5, 0, 0.4056], ["B", "1d", 0.5, 0.5, 0.9232]], "relaxed_in": "r²SCAN", "starting_structure": "a calculated one, made by putting other elements into a structure from the Materials Project or the Crystallography Open Database and relaxing it with the learned potential PET-OMat"}, "values": {"filled_shells": {"V 3d": {"electrons_per_atom": 3.9, "centre_eV": -2.65, "lower_mark_eV": -6.2, "upper_mark_eV": -0.5}, "Mo 4d": {"electrons_per_atom": 5.2, "centre_eV": -3.66, "lower_mark_eV": -7.5, "upper_mark_eV": -1.1}, "Mn 3d": {"electrons_per_atom": 5.7, "centre_eV": -2.76, "lower_mark_eV": -5.4, "upper_mark_eV": -0.8}, "B 2p": {"electrons_per_atom": 2.6, "centre_eV": -4.92, "lower_mark_eV": -9.2, "upper_mark_eV": -2.3}}, "states_at_the_fermi_level_per_eV_per_atom": 0.33, "mean_states_per_eV_per_atom_in_ranges_from_the_fermi_level": {"−1.5 to 0 eV": 0.4, "−0.3 to 0 eV": 0.33, "0 to 0.3 eV": 0.39, "0 to 1.5 eV": 0.51}, "shares_at_the_fermi_level_percent": {"V 3d": 54, "Mo 4d": 18, "Mn 3d": 17, "B 2p": 8, "the rest": 2}, "states_at_the_fermi_level_per_eV_per_atom_of_its_element": {"V 3d": 0.71, "Mo 4d": 0.48, "Mn 3d": 0.45, "B 2p": 0.051}}, "ground_state": {"method": "r²SCAN", "program": "our DFT code", "energy_above_hull_meV_per_atom": 22, "magnetic_order": "antiferromagnetic"}, "notes_on_the_results": {"notes": ["Within 1.5 eV of the Fermi level the density of states, per eV and atom and averaged over about 0.1 eV, is highest (0.69) at the upper end of that range. Within 1.5 eV of the Fermi level it is lowest (0.31) at −0.10 eV."]}, "run_times": {"this_property": ["Our DFT code, r²SCAN single point with density of states (16 atoms, 432 k-points, 1,848-point k-mesh for the density of states, spin-polarised): 88 s on 16 vCPUs (AMD EPYC)."]}}